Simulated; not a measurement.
{"formula": "BaRu2O6", "space_group": "P-31m", "property": "relaxed structure and formation energy", "method": {"name": "r²SCAN", "program": "dft", "known_error": "On oxides and halides in our tests, it missed measured formation enthalpies by 0.07 eV per atom and volumes by 1% on average. Its competing phases and elements may have used any of our builds. Put on one zero, their energies agreed within 0.13 meV per atom in nine of ten, but about one magnetic run in fifty ended in another state."}, "notes": ["A learned potential took the relaxation's first steps, and DFT finished it. No distortion of lower symmetry was looked for, except any that an order of spins or orbitals brings, so the crystal may be unstable against one.", "The hull is built from a list of measured and predicted phases of these elements, in the same method. Most of those were relaxed by a learned potential and then loosely by DFT, which in a few left the potential's cell as it was.", "In our tests the cohesive energies of 22 transition metals missed by 0.4 eV per atom on average, and a compound carries its elements' errors in proportion.", "The formation energy is relative to bcc Ba, hcp Ru and O₂ molecules.", "Our list of phases has no other structure of this formula, so none was compared.", "The calculation leaves out spin–orbit coupling, which is strong on Ru, and can change or remove the moments, and with them the order and any gap.", "r²SCAN can choose the wrong magnetic order, or give one to a crystal that really has none."], "caution": "Some of these results are doubtful; see the notes after them.", "structure": {"cell": {"a": 5.248, "c": 5.636}, "sites": [["Ba", "1a", 0, 0, 0], ["Ru", "2d", "1/3", "2/3", 0.5], ["O", "6k", 0.385, 0, 0.3123]], "relaxed_in": "r²SCAN", "before_relaxation": {"source": "a calculated one from the Open Quantum Materials Database", "space_group": "P-31m", "cell": {"a": 5.324, "c": 5.478}, "sites": [["Ba", "1a", 0, 0, 0], ["Ru", "2d", "1/3", "2/3", 0.5], ["O", "6k", 0.3903, 0, 0.3088]]}}, "values": {"formation_energy_eV_per_atom": -1.666, "energy_above_hull_meV_per_atom": 0, "cohesive_energy_eV_per_atom": 5.19, "band_gap_eV": 0.91, "gap_is_direct": false, "least_direct_gap_eV": 0.99, "density_g_per_cm3": 5.38, "volume_Å3_per_atom": 14.93, "magnetic_order": "antiferromagnetic", "kind_of_order_is_decided_in_this_method": true, "net_moment_μB_per_formula_unit": 0.0, "dimensions_of_bonding": 3, "is_polar": false, "nearest_neighbours_Å": {"Ru–O": 1.94, "Ba–O": 2.68}, "neighbours": {"Ba": "6 O at 2.68 Å [BaO₆ octahedron, angles 82 to 98°]", "Ru": "6 O at 1.94 Å [RuO₆ octahedron, angles 78 to 98°]", "O": "2 Ru at 1.94 Å (102° apart) and 1 Ba at 2.68 Å"}, "shortest_distances_of_other_pairs_Å": {"Ru–Ru": 3.03}, "lowest_mixture_of_other_formulas": [{"formula": "Ba2Ru7O18", "space_group": "P-1", "share_of_atoms": 0.6, "formation_energy_eV_per_atom": -1.512, "structure_is_from": "the Materials Project"}, {"formula": "BaRuO4", "space_group": "P2_1/c", "share_of_atoms": 0.4, "formation_energy_eV_per_atom": -1.811, "structure_is_from": "Alexandria"}], "energy_above_that_mixture_meV_per_atom": -34}, "notes_on_the_results": {"notes": ["Through its 6 O, Ba shares corners with 12 Ru. Through its 6 O, Ru shares edges with 3 Ru, and corners with 6 Ba.", "The relaxed crystal is itself among the listed phases, one built by analogy with a form of SrRu₂O₆.", "The band gap is indirect, from a point near k = (0.34, 0.33, 0.01) to Γ. The least direct gap lies at a point near k = (0.34, 0.33, 0.01). Here k is in the reciprocal axes of the conventional cell.", "Without a U, the gap in r²SCAN of a compound with moments on an open d shell can be several times too narrow."]}, "run_times": {"relaxation_and_ground_state": ["The learned potential PET-MAD, first guess at the structure, which DFT may not use (9 atoms): 10 s on 4 vCPUs (AMD EPYC).", "r²SCAN single point, 18 runs (9 atoms): from 4 s (81 k-points, spin-polarised) to 22 s (7×7×7 k-mesh, spin-polarised) on 4 vCPUs, summing to 3.5 min.", "r²SCAN single point, 12 runs (spin-polarised): from 6 s (18 atoms, 147 k-points, light settings) to 14 s (18 atoms, 147 k-points) on 16 vCPUs, summing to 2.0 min.", "r²SCAN relaxation, 4 runs (9 atoms, spin-polarised): from 18 s (7×7×7 k-mesh, 6 steps) to 52 s (144 k-points, 8 steps) on 4 vCPUs, summing to 1.9 min.", "r²SCAN relaxation, 2 runs (spin-polarised, 8 steps): 5 s (18 atoms, 72 k-points) and 5 s (9 atoms, 300 k-points) on one H100 GPU.", "r²SCAN relaxation, 4 runs (spin-polarised): from 12 s (18 atoms, 80 k-points, 6 steps) to 21 s (18 atoms, 80 k-points, 7 steps) on 16 vCPUs (AMD EPYC), summing to 66 s.", "r²SCAN single point with band energies (9 atoms, 7×7×7 k-mesh, bands at 117 k-points, spin-polarised): 14 s on 16 vCPUs (AMD EPYC).", "r²SCAN single point with band energies, 2 runs (9 atoms, 7×7×7 k-mesh, spin-polarised): 12 s (bands at 16 k-points) and 15 s (bands at 24 k-points) on 4 vCPUs (AMD EPYC).", "Together these used 77 vCPU-minutes and 9 s of an H100."]}}